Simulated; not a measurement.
{"formula": "La2NiIrB2N2", "space_group": "P-4m2", "property": "relaxed structure and formation energy", "method": {"name": "r²SCAN", "program": "dft", "known_error": "On compounds other than oxides and halides in our tests, it missed measured formation enthalpies by 0.06 eV per atom and volumes by 1.6% on average. Its competing phases and elements may have used one too. Put on one zero, their energies agreed within 0.13 meV per atom in nine of ten, but about one magnetic run in fifty ended in another state."}, "notes": ["A learned potential took the relaxation's first steps, and DFT finished it. No distortion of lower symmetry was looked for, except any that an order of spins or orbitals brings, so the crystal may be unstable against one.", "The values with spin–orbit coupling rest on a further run, with no atom moved. All the others leave it out.", "The hull is built from a list of measured and predicted phases of these elements, in the same method. Most of those were relaxed by a learned potential and then loosely by DFT, which in a few left the potential's cell as it was.", "In our tests the cohesive energies of 22 transition metals missed by 0.4 eV per atom on average, and a compound carries its elements' errors in proportion.", "The states at the Fermi level are averaged over about 0.1 eV.", "Our list of phases has no other structure of this formula, so none was compared."], "structure": {"cell": {"a": 3.752, "c": 7.679}, "sites": [["La", "2g", 0, 0.5, 0.3293], ["Ni", "1a", 0, 0, 0], ["Ir", "1b", 0.5, 0.5, 0], ["B", "2g", 0, 0.5, 0.8538], ["N", "2g", 0, 0.5, 0.6612]], "relaxed_in": "r²SCAN", "before_relaxation": {"source": "a calculated one from the Open Quantum Materials Database", "space_group": "P-4m2", "cell": {"a": 3.758, "c": 7.671}, "sites": [["La", "2g", 0, 0.5, 0.3306], ["Ni", "1a", 0, 0, 0], ["Ir", "1b", 0.5, 0.5, 0], ["B", "2g", 0, 0.5, 0.8527], ["N", "2g", 0, 0.5, 0.6596]]}}, "values": {"formation_energy_eV_per_atom": -1.178, "energy_above_hull_meV_per_atom": 0, "cohesive_energy_eV_per_atom": 6.38, "band_gap_eV": 0.0, "states_at_fermi_level_per_eV_per_atom": 0.26, "unenhanced_sommerfeld_coefficient_mJ_per_K2_per_mol_of_atoms": 0.62, "density_g_per_cm3": 8.88, "volume_Å3_per_atom": 13.51, "magnetic_order": "none", "formation_energy_with_spin_orbit_eV_per_atom": -1.176, "band_gap_with_spin_orbit_eV": 0.0, "states_at_fermi_level_with_spin_orbit_per_eV_per_atom": 0.27, "dimensions_of_bonding": 3, "is_polar": false, "nearest_neighbours_Å": {"B–N": 1.48, "Ir–B": 2.19, "Ni–B": 2.19, "La–N": 2.55}, "neighbours": {"La": "5 N (1 at 2.55 and 4 at 2.65 Å), 5 B (4 at 3.00 and 1 at 3.65 Å), 2 Ni at 3.15 Å, 2 Ir at 3.15 Å and 8 La (4 at 3.73 and 4 at 3.75 Å) [1 more B at 4.03 Å]", "Ni": "4 B at 2.19 Å, 4 Ir at 2.65 Å and 4 La at 3.15 Å [NiB₄ tetrahedron, angles 105 to 118°]", "Ir": "4 B at 2.19 Å, 4 Ni at 2.65 Å and 4 La at 3.15 Å [IrB₄ tetrahedron, angles 105 to 118°]", "B": "1 N at 1.48 Å, 2 Ni at 2.19 Å and 2 Ir at 2.19 Å", "N": "1 B at 1.48 Å and 5 La (1 at 2.55 and 4 at 2.65 Å)"}, "shortest_distances_of_other_pairs_Å": {"Ni–Ni": 3.75, "Ir–Ir": 3.75}, "lowest_mixture_of_other_formulas": [{"formula": "LaIrBN", "space_group": "P4/nmm", "share_of_atoms": 0.417, "formation_energy_eV_per_atom": -1.243, "structure_is_from": "OQMD"}, {"formula": "La3B2N4", "space_group": "Immm", "share_of_atoms": 0.328, "formation_energy_eV_per_atom": -1.514, "structure_is_from": "the Materials Project"}, {"formula": "LaNi3B", "space_group": "Imma", "share_of_atoms": 0.104, "formation_energy_eV_per_atom": -0.433, "structure_is_from": "the Materials Project"}, {"formula": "LaNi12B6", "space_group": "Cmc2_1", "share_of_atoms": 0.099, "formation_energy_eV_per_atom": -0.407, "structure_is_from": "the Materials Project"}, {"formula": "LaIr2B2", "space_group": "Fddd", "share_of_atoms": 0.052, "formation_energy_eV_per_atom": -0.848, "structure_is_by_analogy": true}], "energy_above_that_mixture_meV_per_atom": -34}, "notes_on_the_results": {"notes": ["Through its 5 N, La shares edges with 8 La, and corners with 4 La (La–N–La 177°). That count leaves out Ni, Ir and B.", "The formation energy is relative to double hcp La, ferromagnetic fcc Ni, fcc Ir, α-rhombohedral B and N₂ molecules.", "No lower state came from starting with parallel spins."]}, "run_times": {"relaxation_and_ground_state": ["The learned potential PET-OMat, first guess at the structure, which DFT may not use (8 atoms): 10 s on 4 vCPUs (AMD EPYC).", "r²SCAN single point, 5 runs (8 atoms): from 9 s (294 k-points, light settings) to 24 s (784 k-points) on 4 vCPUs (AMD EPYC), summing to 81 s.", "r²SCAN relaxation (8 atoms, 384 k-points, 5 steps): 25 s on 4 vCPUs (AMD EPYC).", "r²SCAN relaxation (8 atoms, 784 k-points, 4 steps): 14 s on 16 vCPUs (AMD EPYC).", "r²SCAN single point with band energies (8 atoms, 432 k-points, bands at 205 k-points): 28 s on 4 vCPUs (AMD EPYC).", "r²SCAN single point with density of states (8 atoms, 216 k-points, 1,728-point k-mesh for the density of states): 21 s on 4 vCPUs (AMD EPYC).", "r²SCAN+SOC single point with density of states (8 atoms, 216 k-points, 1,728-point k-mesh for the density of states): 27 s on 16 vCPUs (AMD EPYC).", "Together these used 22 vCPU-minutes."]}}